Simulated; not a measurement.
{"formula": "C6H4F2O", "space_group": "P2_12_12_1", "property": "spin–orbit splittings at the band edges", "method": {"name": "r²SCAN with spin–orbit coupling", "program": "dft", "known_error": "In our tests on 11 semiconductors with no atom heavier than tellurium, r²SCAN's split-off energies were typically 5% under the measured ones (in Carrier and Wei, arXiv:cond-mat/0403409), while its gaps are usually too narrow, and its spin splittings have had only one test against measurement (Sakano et al., arXiv:1205.3005)."}, "notes": ["The bands, and so the gap, were made self-consistent with spin–orbit coupling, with no atom moved.", "Coordinates of k are in the reciprocal axes of the conventional cell.", "The remaining notes are on the crystal's structure and ground state.", "In a crystal of molecules, the gap in r²SCAN+rVV10 was typically 35 to 45% narrower than by G₀W₀ in our tests."], "structure": {"cell": {"a": 4.859, "b": 10.002, "c": 10.41}, "sites": [["C", "4a", 0.0659, 0.0658, 0.4296], ["C", "4a", 0.0816, 0.8133, 0.314], ["C", "4a", 0.1237, 0.4668, 0.0391], ["C", "4a", 0.1204, 0.3417, 0.0953], ["C", "4a", 0.2252, 0.0907, 0.7796], ["C", "4a", 0.2382, 0.9669, 0.8374], ["H", "4a", 0.0914, 0.7147, 0.2717], ["H", "4a", 0.0652, 0.111, 0.71], ["H", "4a", 0.2259, 0.2348, 0.4831], ["H", "4a", 0.2727, 0.2684, 0.0673], ["O", "4a", 0.0486, 0.1875, 0.4865], ["F", "4a", 0.0532, 0.8712, 0.8064], ["F", "4a", 0.1832, 0.5016, 0.4509]], "relaxed_in": "r²SCAN+rVV10", "starting_structure": "a measured one from the Crystallography Open Database"}, "values": {"r²SCAN_gap_without_the_coupling_eV": 4.51, "r²SCAN_gap_with_the_coupling_eV": 4.51, "valence_top_at": "near k = (0.33, 0.25, 0)", "conduction_bottom_at": "Γ", "valence_spin_splitting_meV": 0, "conduction_spin_splitting_meV": 0, "conduction_spin_splitting_coefficient_α_eV_Å": "under 0.05"}, "ground_state": {"method": "r²SCAN+rVV10", "program": "dft", "energy_above_hull_meV_per_atom": 311, "magnetic_order": "none"}, "notes_on_the_results": {"notes": ["Without the coupling, neither edge is a threefold level that lies clear of the other bands, so no split-off energy is given.", "Spins at the valence edge: the band's two branches lie within 1 meV of each other. The edge is a valley away from the k-points at which time reversal makes them meet, so it has no linear coefficient.", "Spins at the conduction edge: the band's two branches lie within 1 meV of each other. Near Γ they have no splitting that is linear in k, or one with a coefficient under 0.05 eV Å.", "The remaining notes are on the crystal's structure and ground state.", "Its volume ends 8% smaller than in the measured structure from which it began. The calculation leaves out thermal and zero-point expansion."]}, "run_times": {"this_property": ["r²SCAN single point (52 atoms, 24 k-points): 37 s on 4 vCPUs (Intel Xeon).", "r²SCAN single point (52 atoms, 84 k-points): 22 s on 16 vCPUs (Intel Xeon).", "r²SCAN single point with band energies, 3 runs (52 atoms, 24 k-points): from 18 s (bands at 14 k-points) to 25 s (bands at 59 k-points) on 16 vCPUs (Intel Xeon), summing to 61 s.", "r²SCAN+SOC single point with band energies (52 atoms, 24 k-points, with a search for the band edges over many further k-points): 2.7 min on 16 vCPUs (Intel Xeon).", "Together these used 68 vCPU-minutes."]}}